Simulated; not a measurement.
{"material": "amorphous Pr₀.₅Si₀.₅O₁.₀₇N₀.₄₆ on GaN", "family": "amorphous insulators on GaN and silicon carbide", "design": {"channel": "GaN", "host": "Si", "guest": "Pr", "share": 0.5, "nitrogen": 0.3}, "what": "one periodic stack of amorphous Pr₀.₅Si₀.₅O₁.₀₇N₀.₄₆ and GaN(0001), with two interfaces", "formula": "Ga120Pr22H18N142O53Si22", "method": "Quenched from the melt with the learned potential PET-MAD, and partly relaxed in r²SCAN (our DFT code) with the channel's inner planes held. The barriers use this stack's line-up, HSE06 edges for the channel, and dielectric-dependent PBE0 edges for the vibrating glass. The channel is two mirrored halves, whose backs are capped with hydrogen and face each other across a gap.", "check_against_measurements": {"summary": "Barriers for holes were compared with 18 photoemission values from three groups, mostly of simple oxides on GaN. A change of insulator within one group's values was 0.63 eV off, against 1.03 eV for predicting no change, but among the metal oxides alone it was hardly better than predicting no change. Barriers for electrons failed the same check (1.6 eV off, no better than no change), and oxynitrides, the interface's own dipole and the other properties are unchecked.", "properties": {"barrier for holes": {"bar": "missed, with an error in a change of 0.63 eV, where 0.5 was allowed and predicting no change gives 1.03", "least_change_taken_as_resolved": "0.65 eV"}}, "failed": {"barrier for electrons": "an error in a change of 1.63 eV, against a bar of 0.50 and 1.60 for predicting no change"}}, "known_limit": "Against 12 measured cases on GaN and SiC, ten of this method's conduction edges were within about 0.8 eV, as often high as low. MgO's was about 3 eV too low, and that of an oxide of Al and Ti 1.5 eV too high. So a change in the barrier for electrons between insulators was no better than predicting none. Where our DFT code holds a lanthanide's 4f shell in the core, it uses pslibrary's PAW files with an added f projector. That projector was set by agreement with VASP, so a repeat in VASP isn't wholly independent.", "caveats": ["The learned potential treated Pr as La. DFT has Pr with its 4f shell in the core, so the edges leave out any 4f levels.", "By our own rule, a cell is partly crystallised if its cations' strongest Bragg peak is over half a perfect crystal's. Glassy ones have 0.15 to 0.4 of it, and some lie between.", "The hybrid's gaps of these glasses can miss those of real films by about 2 eV either way. Silica's is 9.9 eV against a measured 8.9 (Afanas'ev and Stesmans, 2000), and MgO's barriers on GaN are 2.3 eV for holes and 0.1 for electrons, against a measured 1.2 and 2.8 (Supardan and colleagues, 2019)."], "against_photoemission": "This very pair wasn't compared. In the check's SiO₂ on GaN, the barrier for holes is within 0.1 eV of the median of 2 series of measurements (whose values span 1.2 eV). Nitrogen moves the valence edge, and this design may miss by another amount.", "quench_ps": 13.8, "partly_crystallised": false, "strongest_bragg_peak_of_the_cations": 0.177, "barriers_ev": {"electrons": 1.545, "holes": 0.295}, "r2scan_gap_at_one_k_point_ev": 1.517, "largest_force_left_ev_angstrom": 0.074, "structure_from_learned_potential": {"lattice_angstrom": [[9.567, 5.524, 0.0], [-9.567, 5.524, 0.0], [0.0, 0.0, 47.74]], "sites_fractional": [["Ga", 0.9987, 0.5021, 0.5853], ["Ga", 0.1632, 0.8331, 0.5897], ["Ga", 0.9872, 0.9916, 0.5888], ["Ga", 0.1615, 0.3281, 0.5792], ["Ga", 0.3211, 0.6544, 0.5888], ["Ga", 0.3234, 0.1594, 0.5831], ["Ga", 0.4961, 0.4879, 0.5903], ["Ga", 0.6578, 0.8296, 0.5904], ["Ga", 0.4968, 0.0078, 0.586], ["Ga", 0.6703, 0.3315, 0.5865], ["Ga", 0.8299, 0.666, 0.5905], ["Ga", 0.8337, 0.1652, 0.5896], ["N", 0.1646, 0.6678, 0.5743], ["N", 0.3261, 0.9945, 0.5724], ["N", 0.1551, 0.1594, 0.5722], ["N", 0.3331, 0.4948, 0.5748], ["N", 0.49, 0.8292, 0.5765], ["N", 0.4986, 0.3261, 0.5743], ["N", 0.6593, 0.6619, 0.5768], ["N", 0.8239, 0.9954, 0.5751], ["N", 0.67, 0.1663, 0.5735], ["N", 0.8307, 0.5019, 0.574], ["N", 0.9942, 0.8284, 0.5745], ["N", 0.9975, 0.3335, 0.573], ["Ga", 0.1671, 0.6682, 0.5334], ["Ga", 0.332, 0.9978, 0.5324], ["Ga", 0.1645, 0.1637, 0.5315], ["Ga", 0.3359, 0.5018, 0.5328], ["Ga", 0.4994, 0.833, 0.5344], ["Ga", 0.5008, 0.3333, 0.5332], ["Ga", 0.6667, 0.6667, 0.5348], ["Ga", 0.8321, 0.9993, 0.5341], ["Ga", 0.6675, 0.1667, 0.533], ["Ga", 0.8327, 0.5013, 0.5332], ["Ga", 0.9993, 0.8322, 0.534], ["Ga", 0.9973, 0.3329, 0.532], ["N", 0.0, 0.5, 0.5199], ["N", 0.1667, 0.8333, 0.5199], ["N", 0.0, 0.0, 0.5199], ["N", 0.1667, 0.3333, 0.5199], ["N", 0.3333, 0.6667, 0.5199], ["N", 0.3333, 0.1667, 0.5199], ["N", 0.5, 0.5, 0.5199], ["N", 0.6667, 0.8333, 0.5199], ["N", 0.5, 0.0, 0.5199], ["N", 0.6667, 0.3333, 0.5199], ["N", 0.8333, 0.6667, 0.5199], ["N", 0.8333, 0.1667, 0.5199], ["Ga", 0.0, 0.5, 0.4789], ["Ga", 0.1667, 0.8333, 0.4789], ["Ga", 0.0, 0.0, 0.4789], ["Ga", 0.1667, 0.3333, 0.4789], ["Ga", 0.3333, 0.6667, 0.4789], ["Ga", 0.3333, 0.1667, 0.4789], ["Ga", 0.5, 0.5, 0.4789], ["Ga", 0.6667, 0.8333, 0.4789], ["Ga", 0.5, 0.0, 0.4789], ["Ga", 0.6667, 0.3333, 0.4789], ["Ga", 0.8333, 0.6667, 0.4789], ["Ga", 0.8333, 0.1667, 0.4789], ["N", 0.1667, 0.6667, 0.4655], ["N", 0.3333, 1.0, 0.4655], ["N", 0.1667, 0.1667, 0.4655], ["N", 0.3333, 0.5, 0.4655], ["N", 0.5, 0.8333, 0.4655], ["N", 0.5, 0.3333, 0.4655], ["N", 0.6667, 0.6667, 0.4655], ["N", 0.8333, 1.0, 0.4655], ["N", 0.6667, 0.1667, 0.4655], ["N", 0.8333, 0.5, 0.4655], ["N", 0.0, 0.8333, 0.4655], ["N", 1.0, 0.3333, 0.4655], ["Ga", 0.1667, 0.6667, 0.4245], ["Ga", 0.3333, 1.0, 0.4245], ["Ga", 0.1667, 0.1667, 0.4245], ["Ga", 0.3333, 0.5, 0.4245], ["Ga", 0.5, 0.8333, 0.4245], ["Ga", 0.5, 0.3333, 0.4245], ["Ga", 0.6667, 0.6667, 0.4245], ["Ga", 0.8333, 1.0, 0.4245], ["Ga", 0.6667, 0.1667, 0.4245], ["Ga", 0.8333, 0.5, 0.4245], ["Ga", 0.0, 0.8333, 0.4245], ["Ga", 1.0, 0.3333, 0.4245], ["N", 0.0, 0.5, 0.4111], ["N", 0.1667, 0.8333, 0.4111], ["N", 0.0, 0.0, 0.4111], ["N", 0.1667, 0.3333, 0.4111], ["N", 0.3333, 0.6667, 0.4111], ["N", 0.3333, 0.1667, 0.4111], ["N", 0.5, 0.5, 0.4111], ["N", 0.6667, 0.8333, 0.4111], ["N", 0.5, 0.0, 0.4111], ["N", 0.6667, 0.3333, 0.4111], ["N", 0.8333, 0.6667, 0.4111], ["N", 0.8333, 0.1667, 0.4111], ["Ga", 0.0, 0.5, 0.3701], ["Ga", 0.1667, 0.8333, 0.3701], ["Ga", 0.0, 0.0, 0.3701], ["Ga", 0.1667, 0.3333, 0.3701], ["Ga", 0.3333, 0.6667, 0.3701], ["Ga", 0.3333, 0.1667, 0.3701], ["Ga", 0.5, 0.5, 0.3701], ["Ga", 0.6667, 0.8333, 0.3701], ["Ga", 0.5, 0.0, 0.3701], ["Ga", 0.6667, 0.3333, 0.3701], ["Ga", 0.8333, 0.6667, 0.3701], ["Ga", 0.8333, 0.1667, 0.3701], ["N", 0.1667, 0.6667, 0.3567], ["N", 0.3333, 1.0, 0.3567], ["N", 0.1667, 0.1667, 0.3567], ["N", 0.3333, 0.5, 0.3567], ["N", 0.5, 0.8333, 0.3567], ["N", 0.5, 0.3333, 0.3567], ["N", 0.6667, 0.6667, 0.3567], ["N", 0.8333, 1.0, 0.3567], ["N", 0.6667, 0.1667, 0.3567], ["N", 0.8333, 0.5, 0.3567], ["N", 0.0, 0.8333, 0.3567], ["N", 1.0, 0.3333, 0.3567], ["H", 0.3333, 1.0, 0.3353], ["H", 0.1667, 0.1667, 0.3353], ["H", 0.3333, 0.5, 0.3353], ["H", 0.5, 0.8333, 0.3353], ["H", 0.6667, 0.6667, 0.3353], ["H", 0.6667, 0.1667, 0.3353], ["H", 0.8333, 0.5, 0.3353], ["H", 0.0, 0.8333, 0.3353], ["H", 1.0, 0.3333, 0.3353], ["Ga", 0.0051, 0.5014, 0.0079], ["Ga", 0.1741, 0.8344, 0.997], ["Ga", 0.0021, 0.999, 0.998], ["Ga", 0.1678, 0.327, 0.0043], ["Ga", 0.3367, 0.6595, 0.0009], ["Ga", 0.3425, 0.1697, 0.9984], ["Ga", 0.5013, 0.4977, 0.0035], ["Ga", 0.6702, 0.8348, 0.9991], ["Ga", 0.5056, 0.0001, 0.9992], ["Ga", 0.6691, 0.3353, 0.0011], ["Ga", 0.8364, 0.6706, 0.9984], ["Ga", 0.8371, 0.1671, 0.9976], ["N", 0.1723, 0.6688, 0.0134], ["N", 0.3387, 0.9998, 0.0122], ["N", 0.1702, 0.1599, 0.0136], ["N", 0.3346, 0.4951, 0.0162], ["N", 0.5016, 0.8312, 0.0132], ["N", 0.5034, 0.3331, 0.0152], ["N", 0.6695, 0.6669, 0.0129], ["N", 0.8376, 0.0023, 0.0136], ["N", 0.6706, 0.1687, 0.0127], ["N", 0.8383, 0.5046, 0.013], ["N", 0.0056, 0.8314, 0.0122], ["N", 0.0, 0.3315, 0.014], ["Ga", 0.1696, 0.67, 0.055], ["Ga", 0.3343, 0.0002, 0.0535], ["Ga", 0.1671, 0.1637, 0.0543], ["Ga", 0.3338, 0.4999, 0.056], ["Ga", 0.5011, 0.8338, 0.0541], ["Ga", 0.4993, 0.3322, 0.0552], ["Ga", 0.6676, 0.6678, 0.0543], ["Ga", 0.8344, 0.0004, 0.0538], ["Ga", 0.6671, 0.1663, 0.0539], ["Ga", 0.832, 0.5011, 0.055], ["Ga", 0.0013, 0.8336, 0.0533], ["Ga", 0.9988, 0.3306, 0.0556], ["N", 0.0, 0.5, 0.0678], ["N", 0.1667, 0.8333, 0.0678], ["N", 0.0, 0.0, 0.0678], ["N", 0.1667, 0.3333, 0.0678], ["N", 0.3333, 0.6667, 0.0678], ["N", 0.3333, 0.1667, 0.0678], ["N", 0.5, 0.5, 0.0678], ["N", 0.6667, 0.8333, 0.0678], ["N", 0.5, 0.0, 0.0678], ["N", 0.6667, 0.3333, 0.0678], ["N", 0.8333, 0.6667, 0.0678], ["N", 0.8333, 0.1667, 0.0678], ["Ga", 0.0, 0.5, 0.1088], ["Ga", 0.1667, 0.8333, 0.1088], ["Ga", 0.0, 0.0, 0.1088], ["Ga", 0.1667, 0.3333, 0.1088], ["Ga", 0.3333, 0.6667, 0.1088], ["Ga", 0.3333, 0.1667, 0.1088], ["Ga", 0.5, 0.5, 0.1088], ["Ga", 0.6667, 0.8333, 0.1088], ["Ga", 0.5, 0.0, 0.1088], ["Ga", 0.6667, 0.3333, 0.1088], ["Ga", 0.8333, 0.6667, 0.1088], ["Ga", 0.8333, 0.1667, 0.1088], ["N", 0.1667, 0.6667, 0.1222], ["N", 0.3333, 1.0, 0.1222], ["N", 0.1667, 0.1667, 0.1222], ["N", 0.3333, 0.5, 0.1222], ["N", 0.5, 0.8333, 0.1222], ["N", 0.5, 0.3333, 0.1222], ["N", 0.6667, 0.6667, 0.1222], ["N", 0.8333, 1.0, 0.1222], ["N", 0.6667, 0.1667, 0.1222], ["N", 0.8333, 0.5, 0.1222], ["N", 0.0, 0.8333, 0.1222], ["N", 1.0, 0.3333, 0.1222], ["Ga", 0.1667, 0.6667, 0.1632], ["Ga", 0.3333, 1.0, 0.1632], ["Ga", 0.1667, 0.1667, 0.1632], ["Ga", 0.3333, 0.5, 0.1632], ["Ga", 0.5, 0.8333, 0.1632], ["Ga", 0.5, 0.3333, 0.1632], ["Ga", 0.6667, 0.6667, 0.1632], ["Ga", 0.8333, 1.0, 0.1632], ["Ga", 0.6667, 0.1667, 0.1632], ["Ga", 0.8333, 0.5, 0.1632], ["Ga", 0.0, 0.8333, 0.1632], ["Ga", 1.0, 0.3333, 0.1632], ["N", 0.0, 0.5, 0.1766], ["N", 0.1667, 0.8333, 0.1766], ["N", 0.0, 0.0, 0.1766], ["N", 0.1667, 0.3333, 0.1766], ["N", 0.3333, 0.6667, 0.1766], ["N", 0.3333, 0.1667, 0.1766], ["N", 0.5, 0.5, 0.1766], ["N", 0.6667, 0.8333, 0.1766], ["N", 0.5, 0.0, 0.1766], ["N", 0.6667, 0.3333, 0.1766], ["N", 0.8333, 0.6667, 0.1766], ["N", 0.8333, 0.1667, 0.1766], ["Ga", 0.0, 0.5, 0.2176], ["Ga", 0.1667, 0.8333, 0.2176], ["Ga", 0.0, 0.0, 0.2176], ["Ga", 0.1667, 0.3333, 0.2176], ["Ga", 0.3333, 0.6667, 0.2176], ["Ga", 0.3333, 0.1667, 0.2176], ["Ga", 0.5, 0.5, 0.2176], ["Ga", 0.6667, 0.8333, 0.2176], ["Ga", 0.5, 0.0, 0.2176], ["Ga", 0.6667, 0.3333, 0.2176], ["Ga", 0.8333, 0.6667, 0.2176], ["Ga", 0.8333, 0.1667, 0.2176], ["N", 0.1667, 0.6667, 0.231], ["N", 0.3333, 1.0, 0.231], ["N", 0.1667, 0.1667, 0.231], ["N", 0.3333, 0.5, 0.231], ["N", 0.5, 0.8333, 0.231], ["N", 0.5, 0.3333, 0.231], ["N", 0.6667, 0.6667, 0.231], ["N", 0.8333, 1.0, 0.231], ["N", 0.6667, 0.1667, 0.231], ["N", 0.8333, 0.5, 0.231], ["N", 0.0, 0.8333, 0.231], ["N", 1.0, 0.3333, 0.231], ["H", 0.3333, 1.0, 0.2524], ["H", 0.1667, 0.1667, 0.2524], ["H", 0.3333, 0.5, 0.2524], ["H", 0.5, 0.8333, 0.2524], ["H", 0.6667, 0.6667, 0.2524], ["H", 0.6667, 0.1667, 0.2524], ["H", 0.8333, 0.5, 0.2524], ["H", 0.0, 0.8333, 0.2524], ["H", 1.0, 0.3333, 0.2524], ["Pr", 0.2532, 0.7269, 0.7368], ["O", 0.0012, 0.492, 0.9091], ["Si", 0.0051, 0.4184, 0.7432], ["Si", 0.542, 0.9943, 0.7025], ["O", 0.3631, 0.7982, 0.784], ["O", 0.1008, 0.2249, 0.686], ["Pr", 0.8287, 0.009, 0.6571], ["Pr", 0.8062, 0.5494, 0.9181], ["Pr", 0.0686, 0.9453, 0.8032], ["O", 0.1907, 0.4208, 0.8201], ["O", 0.1969, 0.2479, 0.8557], ["O", 0.6509, 0.7883, 0.6912], ["O", 0.9864, 0.4917, 0.6244], ["N", 0.4281, 0.823, 0.6974], ["Si", 0.8513, 0.3428, 0.6366], ["N", 0.9898, 0.961, 0.8557], ["Si", 0.6149, 0.2997, 0.8329], ["O", 0.4869, 0.3095, 0.8472], ["O", 0.6496, 0.0686, 0.6763], ["O", 0.4654, 0.4641, 0.9633], ["O", 0.8879, 0.3922, 0.6696], ["O", 0.8235, 0.6545, 0.6297], ["O", 0.1883, 0.0533, 0.6679], ["O", 0.2071, 0.8392, 0.9586], ["O", 0.5837, 0.1376, 0.8363], ["O", 0.7178, 0.7383, 0.7595], ["Si", 0.6675, 0.8408, 0.8999], ["N", 0.1245, 0.4839, 0.7163], ["Pr", 0.7926, 0.0469, 0.8318], ["O", 0.4912, 0.0449, 0.6236], ["O", 0.3457, 0.9849, 0.7472], ["Si", 0.8861, 0.5872, 0.8449], ["O", 0.9563, 0.2464, 0.8521], ["Si", 0.1229, 0.0928, 0.8736], ["O", 0.9835, 0.9657, 0.708], ["Si", 0.8547, 0.8218, 0.8731], ["Pr", 0.1934, 0.024, 0.9346], ["O", 0.2907, 0.6232, 0.6274], ["Pr", 0.7196, 0.3033, 0.7039], ["O", 0.2476, 0.059, 0.8815], ["Si", 0.4947, 0.8069, 0.8013], ["N", 0.8105, 0.8244, 0.9106], ["O", 0.2307, 0.7311, 0.8912], ["Pr", 0.4749, 0.2244, 0.6492], ["N", 0.3813, 0.191, 0.9593], ["Pr", 0.1685, 0.6273, 0.8124], ["N", 0.6955, 0.8589, 0.9593], ["N", 0.8677, 0.2044, 0.6284], ["O", 0.0779, 0.5352, 0.7692], ["Pr", 0.8107, 0.0098, 0.7524], ["N", 0.3254, 0.6131, 0.9632], ["O", 0.4865, 0.4404, 0.6276], ["Pr", 0.431, 0.8437, 0.645], ["Pr", 0.3952, 0.3806, 0.8092], ["Pr", 0.3673, 0.7806, 0.9328], ["N", 0.4635, 0.8009, 0.8365], ["Pr", 0.3011, 0.4, 0.7248], ["O", 0.2808, 0.1467, 0.7954], ["Si", 0.1459, 0.9991, 0.6352], ["O", 0.6725, 0.9823, 0.9139], ["O", 0.7656, 0.4188, 0.844], ["N", 0.5712, 0.3982, 0.9161], ["O", 0.5087, 0.4766, 0.7626], ["N", 0.3913, 0.5486, 0.6846], ["Pr", 0.4434, 0.0701, 0.7882], ["Pr", 0.9948, 0.6757, 0.6582], ["Pr", 0.8017, 0.5769, 0.768], ["O", 0.5012, 0.6657, 0.7926], ["O", 0.7052, 0.3358, 0.6261], ["Si", 0.1206, 0.3459, 0.8494], ["O", 0.1748, 0.3292, 0.9657], ["Si", 0.0012, 0.8237, 0.7181], ["O", 0.0801, 0.1318, 0.9033], ["O", 0.251, 0.9005, 0.8212], ["N", 0.8315, 0.1654, 0.9578], ["Si", 0.55, 0.642, 0.7611], ["O", 0.4934, 0.5708, 0.8466], ["N", 0.0354, 0.589, 0.853], ["O", 0.284, 0.4285, 0.9208], ["O", 0.6409, 0.8342, 0.6295], ["O", 0.2795, 0.1403, 0.6207], ["N", 0.2623, 0.1555, 0.719], ["Si", 0.3183, 0.4654, 0.9532], ["O", 0.9135, 0.0232, 0.795], ["Si", 0.528, 0.7224, 0.8584], ["N", 0.7112, 0.8461, 0.8636], ["Si", 0.8389, 0.8475, 0.9474], ["O", 0.5413, 0.9872, 0.9603], ["Pr", 0.4269, 0.4239, 0.8858], ["O", 0.6317, 0.9522, 0.7912], ["N", 0.4981, 0.7142, 0.8946], ["Si", 0.2971, 0.0216, 0.7177], ["Si", 0.1059, 0.5723, 0.8827], ["O", 0.8255, 0.6961, 0.9588], ["N", 0.4528, 0.6613, 0.7369], ["O", 0.6684, 0.3898, 0.9647], ["O", 0.9884, 0.802, 0.7527], ["Pr", 0.627, 0.5994, 0.6607], ["Pr", 0.0187, 0.2809, 0.9253], ["O", 0.9129, 0.6532, 0.8122], ["Si", 0.518, 0.3452, 0.9491], ["N", 0.1667, 0.8561, 0.6296], ["Pr", 0.1606, 0.4448, 0.6648], ["N", 0.1626, 0.8593, 0.7075], ["O", 0.6037, 0.3953, 0.683], ["O", 0.9537, 0.2547, 0.75], ["O", 0.445, 0.0749, 0.6982], ["N", 0.8365, 0.6628, 0.8698], ["O", 0.6357, 0.0589, 0.7306], ["N", 0.9937, 0.9802, 0.9586], ["N", 0.9915, 0.9864, 0.628], ["O", 0.8582, 0.4311, 0.7403], ["Pr", 0.3617, 0.9447, 0.8604], ["O", 0.6024, 0.3266, 0.7991], ["Si", 0.1326, 0.1022, 0.6952], ["Si", 0.6942, 0.0098, 0.9491], ["Si", 0.4882, 0.7059, 0.7022], ["O", 0.1734, 0.4681, 0.8739], ["O", 0.8827, 0.689, 0.701]]}, "structure_after_r2scan": {"lattice_angstrom": [[9.567, 5.524, 0.0], [-9.567, 5.524, 0.0], [0.0, 0.0, 47.74]], "sites_fractional": [["Ga", 0.0007, 0.5038, 0.586], ["Ga", 0.1649, 0.8373, 0.5899], ["Ga", 0.9899, 0.9943, 0.5889], ["Ga", 0.1634, 0.3294, 0.5803], ["Ga", 0.3224, 0.6571, 0.5892], ["Ga", 0.3269, 0.1628, 0.5832], ["Ga", 0.5007, 0.4903, 0.5914], ["Ga", 0.6626, 0.832, 0.5898], ["Ga", 0.4979, 0.0095, 0.5864], ["Ga", 0.6724, 0.3332, 0.5869], ["Ga", 0.832, 0.6674, 0.5911], ["Ga", 0.8354, 0.1666, 0.5896], ["N", 0.1656, 0.6701, 0.5746], ["N", 0.3281, 0.9972, 0.5724], ["N", 0.1579, 0.1618, 0.5721], ["N", 0.3357, 0.4967, 0.5755], ["N", 0.4926, 0.8312, 0.5767], ["N", 0.5017, 0.3288, 0.5743], ["N", 0.6621, 0.6635, 0.5767], ["N", 0.827, 0.9979, 0.5748], ["N", 0.6713, 0.1678, 0.5736], ["N", 0.8329, 0.5032, 0.5743], ["N", 0.9952, 0.8302, 0.5746], ["N", 0.9999, 0.3359, 0.5732], ["Ga", 0.167, 0.6685, 0.5338], ["Ga", 0.3321, 0.9981, 0.5326], ["Ga", 0.1646, 0.1641, 0.5318], ["Ga", 0.3362, 0.5018, 0.5334], ["Ga", 0.4995, 0.8333, 0.5347], ["Ga", 0.5014, 0.3338, 0.5334], ["Ga", 0.6671, 0.6667, 0.535], ["Ga", 0.8325, 0.9997, 0.5341], ["Ga", 0.6677, 0.1669, 0.5333], ["Ga", 0.833, 0.5016, 0.5336], ["Ga", 0.9992, 0.8323, 0.5342], ["Ga", 0.9978, 0.3332, 0.5324], ["N", 0.0, 0.5, 0.5199], ["N", 0.1667, 0.8333, 0.5199], ["N", 0.0, 0.0, 0.5199], ["N", 0.1667, 0.3333, 0.5199], ["N", 0.3333, 0.6667, 0.5199], ["N", 0.3333, 0.1667, 0.5199], ["N", 0.5, 0.5, 0.5199], ["N", 0.6667, 0.8333, 0.5199], ["N", 0.5, 0.0, 0.5199], ["N", 0.6667, 0.3333, 0.5199], ["N", 0.8333, 0.6667, 0.5199], ["N", 0.8333, 0.1667, 0.5199], ["Ga", 0.0, 0.5, 0.4789], ["Ga", 0.1667, 0.8333, 0.4789], ["Ga", 0.0, 0.0, 0.4789], ["Ga", 0.1667, 0.3333, 0.4789], ["Ga", 0.3333, 0.6667, 0.4789], ["Ga", 0.3333, 0.1667, 0.4789], ["Ga", 0.5, 0.5, 0.4789], ["Ga", 0.6667, 0.8333, 0.4789], ["Ga", 0.5, 0.0, 0.4789], ["Ga", 0.6667, 0.3333, 0.4789], ["Ga", 0.8333, 0.6667, 0.4789], ["Ga", 0.8333, 0.1667, 0.4789], ["N", 0.1667, 0.6667, 0.4655], ["N", 0.3333, 1.0, 0.4655], ["N", 0.1667, 0.1667, 0.4655], ["N", 0.3333, 0.5, 0.4655], ["N", 0.5, 0.8333, 0.4655], ["N", 0.5, 0.3333, 0.4655], ["N", 0.6667, 0.6667, 0.4655], ["N", 0.8333, 1.0, 0.4655], ["N", 0.6667, 0.1667, 0.4655], ["N", 0.8333, 0.5, 0.4655], ["N", 0.0, 0.8333, 0.4655], ["N", 1.0, 0.3333, 0.4655], ["Ga", 0.1667, 0.6667, 0.4245], ["Ga", 0.3333, 1.0, 0.4245], ["Ga", 0.1667, 0.1667, 0.4245], ["Ga", 0.3333, 0.5, 0.4245], ["Ga", 0.5, 0.8333, 0.4245], ["Ga", 0.5, 0.3333, 0.4245], ["Ga", 0.6667, 0.6667, 0.4245], ["Ga", 0.8333, 1.0, 0.4245], ["Ga", 0.6667, 0.1667, 0.4245], ["Ga", 0.8333, 0.5, 0.4245], ["Ga", 0.0, 0.8333, 0.4245], ["Ga", 1.0, 0.3333, 0.4245], ["N", 0.0, 0.5, 0.4111], ["N", 0.1667, 0.8333, 0.4111], ["N", 0.0, 0.0, 0.4111], ["N", 0.1667, 0.3333, 0.4111], ["N", 0.3333, 0.6667, 0.4111], ["N", 0.3333, 0.1667, 0.4111], ["N", 0.5, 0.5, 0.4111], ["N", 0.6667, 0.8333, 0.4111], ["N", 0.5, 0.0, 0.4111], ["N", 0.6667, 0.3333, 0.4111], ["N", 0.8333, 0.6667, 0.4111], ["N", 0.8333, 0.1667, 0.4111], ["Ga", 0.0, 0.5, 0.3701], ["Ga", 0.1667, 0.8333, 0.3701], ["Ga", 0.0, 0.0, 0.3701], ["Ga", 0.1667, 0.3333, 0.3701], ["Ga", 0.3333, 0.6667, 0.3701], ["Ga", 0.3333, 0.1667, 0.3701], ["Ga", 0.5, 0.5, 0.3701], ["Ga", 0.6667, 0.8333, 0.3701], ["Ga", 0.5, 0.0, 0.3701], ["Ga", 0.6667, 0.3333, 0.3701], ["Ga", 0.8333, 0.6667, 0.3701], ["Ga", 0.8333, 0.1667, 0.3701], ["N", 0.1667, 0.6667, 0.3567], ["N", 0.3333, 1.0, 0.3567], ["N", 0.1667, 0.1667, 0.3567], ["N", 0.3333, 0.5, 0.3567], ["N", 0.5, 0.8333, 0.3567], ["N", 0.5, 0.3333, 0.3567], ["N", 0.6667, 0.6667, 0.3567], ["N", 0.8333, 1.0, 0.3567], ["N", 0.6667, 0.1667, 0.3567], ["N", 0.8333, 0.5, 0.3567], ["N", 0.0, 0.8333, 0.3567], ["N", 1.0, 0.3333, 0.3567], ["H", 0.3333, 1.0, 0.3353], ["H", 0.1667, 0.1667, 0.3353], ["H", 0.3333, 0.5, 0.3353], ["H", 0.5, 0.8333, 0.3353], ["H", 0.6667, 0.6667, 0.3353], ["H", 0.6667, 0.1667, 0.3353], ["H", 0.8333, 0.5, 0.3353], ["H", 0.0, 0.8333, 0.3353], ["H", 1.0, 0.3333, 0.3353], ["Ga", 0.0047, 0.5034, 0.0073], ["Ga", 0.1734, 0.8372, 0.9965], ["Ga", 0.0008, 0.0005, 0.9978], ["Ga", 0.1665, 0.3289, 0.004], ["Ga", 0.3365, 0.6627, 0.0006], ["Ga", 0.3419, 0.1717, 0.998], ["Ga", 0.5003, 0.4994, 0.0031], ["Ga", 0.6696, 0.8375, 0.9989], ["Ga", 0.5051, 0.0025, 0.999], ["Ga", 0.6678, 0.3374, 0.0003], ["Ga", 0.8354, 0.6727, 0.9979], ["Ga", 0.8366, 0.1694, 0.9973], ["N", 0.1718, 0.6712, 0.0132], ["N", 0.3383, 0.002, 0.0122], ["N", 0.1696, 0.1624, 0.0133], ["N", 0.334, 0.4974, 0.0158], ["N", 0.5018, 0.834, 0.0132], ["N", 0.5029, 0.3353, 0.015], ["N", 0.6686, 0.669, 0.0127], ["N", 0.8369, 0.0043, 0.0135], ["N", 0.6699, 0.1713, 0.0126], ["N", 0.8374, 0.5063, 0.0126], ["N", 0.0047, 0.8325, 0.0121], ["N", 0.9993, 0.3334, 0.0141], ["Ga", 0.1696, 0.6703, 0.0547], ["Ga", 0.3342, 0.0005, 0.0533], ["Ga", 0.167, 0.164, 0.054], ["Ga", 0.3338, 0.5001, 0.0557], ["Ga", 0.5012, 0.8342, 0.054], ["Ga", 0.4992, 0.3324, 0.0549], ["Ga", 0.6675, 0.6681, 0.054], ["Ga", 0.8344, 0.0007, 0.0537], ["Ga", 0.667, 0.1667, 0.0536], ["Ga", 0.8317, 0.5013, 0.0547], ["Ga", 0.0013, 0.8337, 0.0531], ["Ga", 0.9987, 0.3308, 0.0554], ["N", 0.0, 0.5, 0.0678], ["N", 0.1667, 0.8333, 0.0678], ["N", 0.0, 0.0, 0.0678], ["N", 0.1667, 0.3333, 0.0678], ["N", 0.3333, 0.6667, 0.0678], ["N", 0.3333, 0.1667, 0.0678], ["N", 0.5, 0.5, 0.0678], ["N", 0.6667, 0.8333, 0.0678], ["N", 0.5, 0.0, 0.0678], ["N", 0.6667, 0.3333, 0.0678], ["N", 0.8333, 0.6667, 0.0678], ["N", 0.8333, 0.1667, 0.0678], ["Ga", 0.0, 0.5, 0.1088], ["Ga", 0.1667, 0.8333, 0.1088], ["Ga", 0.0, 0.0, 0.1088], ["Ga", 0.1667, 0.3333, 0.1088], ["Ga", 0.3333, 0.6667, 0.1088], ["Ga", 0.3333, 0.1667, 0.1088], ["Ga", 0.5, 0.5, 0.1088], ["Ga", 0.6667, 0.8333, 0.1088], ["Ga", 0.5, 0.0, 0.1088], ["Ga", 0.6667, 0.3333, 0.1088], ["Ga", 0.8333, 0.6667, 0.1088], ["Ga", 0.8333, 0.1667, 0.1088], ["N", 0.1667, 0.6667, 0.1222], ["N", 0.3333, 1.0, 0.1222], ["N", 0.1667, 0.1667, 0.1222], ["N", 0.3333, 0.5, 0.1222], ["N", 0.5, 0.8333, 0.1222], ["N", 0.5, 0.3333, 0.1222], ["N", 0.6667, 0.6667, 0.1222], ["N", 0.8333, 1.0, 0.1222], ["N", 0.6667, 0.1667, 0.1222], ["N", 0.8333, 0.5, 0.1222], ["N", 0.0, 0.8333, 0.1222], ["N", 1.0, 0.3333, 0.1222], ["Ga", 0.1667, 0.6667, 0.1632], ["Ga", 0.3333, 1.0, 0.1632], ["Ga", 0.1667, 0.1667, 0.1632], ["Ga", 0.3333, 0.5, 0.1632], ["Ga", 0.5, 0.8333, 0.1632], ["Ga", 0.5, 0.3333, 0.1632], ["Ga", 0.6667, 0.6667, 0.1632], ["Ga", 0.8333, 1.0, 0.1632], ["Ga", 0.6667, 0.1667, 0.1632], ["Ga", 0.8333, 0.5, 0.1632], ["Ga", 0.0, 0.8333, 0.1632], ["Ga", 1.0, 0.3333, 0.1632], ["N", 0.0, 0.5, 0.1766], ["N", 0.1667, 0.8333, 0.1766], ["N", 0.0, 0.0, 0.1766], ["N", 0.1667, 0.3333, 0.1766], ["N", 0.3333, 0.6667, 0.1766], ["N", 0.3333, 0.1667, 0.1766], ["N", 0.5, 0.5, 0.1766], ["N", 0.6667, 0.8333, 0.1766], ["N", 0.5, 0.0, 0.1766], ["N", 0.6667, 0.3333, 0.1766], ["N", 0.8333, 0.6667, 0.1766], ["N", 0.8333, 0.1667, 0.1766], ["Ga", 0.0, 0.5, 0.2176], ["Ga", 0.1667, 0.8333, 0.2176], ["Ga", 0.0, 0.0, 0.2176], ["Ga", 0.1667, 0.3333, 0.2176], ["Ga", 0.3333, 0.6667, 0.2176], ["Ga", 0.3333, 0.1667, 0.2176], ["Ga", 0.5, 0.5, 0.2176], ["Ga", 0.6667, 0.8333, 0.2176], ["Ga", 0.5, 0.0, 0.2176], ["Ga", 0.6667, 0.3333, 0.2176], ["Ga", 0.8333, 0.6667, 0.2176], ["Ga", 0.8333, 0.1667, 0.2176], ["N", 0.1667, 0.6667, 0.231], ["N", 0.3333, 1.0, 0.231], ["N", 0.1667, 0.1667, 0.231], ["N", 0.3333, 0.5, 0.231], ["N", 0.5, 0.8333, 0.231], ["N", 0.5, 0.3333, 0.231], ["N", 0.6667, 0.6667, 0.231], ["N", 0.8333, 1.0, 0.231], ["N", 0.6667, 0.1667, 0.231], ["N", 0.8333, 0.5, 0.231], ["N", 0.0, 0.8333, 0.231], ["N", 1.0, 0.3333, 0.231], ["H", 0.3333, 1.0, 0.2524], ["H", 0.1667, 0.1667, 0.2524], ["H", 0.3333, 0.5, 0.2524], ["H", 0.5, 0.8333, 0.2524], ["H", 0.6667, 0.6667, 0.2524], ["H", 0.6667, 0.1667, 0.2524], ["H", 0.8333, 0.5, 0.2524], ["H", 0.0, 0.8333, 0.2524], ["H", 1.0, 0.3333, 0.2524], ["Pr", 0.255, 0.7389, 0.7367], ["O", 0.9886, 0.5001, 0.9094], ["Si", 0.0016, 0.4352, 0.7411], ["Si", 0.534, 0.996, 0.7014], ["O", 0.3513, 0.8101, 0.7848], ["O", 0.1048, 0.2396, 0.6854], ["Pr", 0.835, 0.0131, 0.6577], ["Pr", 0.7973, 0.5595, 0.9168], ["Pr", 0.051, 0.9539, 0.806], ["O", 0.184, 0.4333, 0.8213], ["O", 0.1903, 0.2593, 0.8571], ["O", 0.6478, 0.7956, 0.6902], ["O", 0.9888, 0.4927, 0.6252], ["N", 0.421, 0.8244, 0.6958], ["Si", 0.8535, 0.3417, 0.6372], ["N", 0.9868, 0.9691, 0.856], ["Si", 0.6022, 0.3059, 0.8322], ["O", 0.4787, 0.3231, 0.8468], ["O", 0.6471, 0.0692, 0.6759], ["O", 0.4597, 0.4658, 0.9633], ["O", 0.8887, 0.3857, 0.6703], ["O", 0.8285, 0.6582, 0.63], ["O", 0.1979, 0.0712, 0.6676], ["O", 0.2063, 0.8457, 0.9582], ["O", 0.5685, 0.1433, 0.8369], ["O", 0.7072, 0.7526, 0.7611], ["Si", 0.6637, 0.8465, 0.8999], ["N", 0.1246, 0.4997, 0.7148], ["Pr", 0.7751, 0.0549, 0.8325], ["O", 0.4918, 0.0435, 0.6239], ["O", 0.3423, 0.9933, 0.7464], ["Si", 0.8793, 0.5925, 0.8441], ["O", 0.9467, 0.2528, 0.8522], ["Si", 0.1164, 0.1024, 0.8743], ["O", 0.983, 0.9809, 0.7054], ["Si", 0.8496, 0.8286, 0.8727], ["Pr", 0.19, 0.0283, 0.9341], ["O", 0.2932, 0.6313, 0.6277], ["Pr", 0.7271, 0.2989, 0.7057], ["O", 0.2429, 0.0709, 0.8829], ["Si", 0.4832, 0.8184, 0.8018], ["N", 0.8061, 0.8276, 0.9104], ["O", 0.222, 0.7383, 0.892], ["Pr", 0.4816, 0.2262, 0.6497], ["N", 0.377, 0.1939, 0.9589], ["Pr", 0.1571, 0.6344, 0.8115], ["N", 0.6952, 0.8644, 0.9591], ["N", 0.87, 0.2044, 0.6282], ["O", 0.0808, 0.5417, 0.7681], ["Pr", 0.7943, 0.0153, 0.7538], ["N", 0.3271, 0.6213, 0.9627], ["O", 0.5043, 0.4468, 0.6284], ["Pr", 0.4555, 0.8464, 0.6449], ["Pr", 0.3852, 0.3912, 0.8094], ["Pr", 0.3667, 0.7891, 0.9324], ["N", 0.4579, 0.8145, 0.8372], ["Pr", 0.2999, 0.4113, 0.7245], ["O", 0.2599, 0.1535, 0.7968], ["Si", 0.1525, 0.0118, 0.6353], ["O", 0.6726, 0.9896, 0.9139], ["O", 0.7566, 0.4251, 0.842], ["N", 0.5621, 0.4024, 0.9153], ["O", 0.5006, 0.4885, 0.7638], ["N", 0.397, 0.5516, 0.6846], ["Pr", 0.4172, 0.0739, 0.7896], ["Pr", 0.0076, 0.6854, 0.6577], ["Pr", 0.7924, 0.5912, 0.7675], ["O", 0.4843, 0.6744, 0.793], ["O", 0.708, 0.3348, 0.6263], ["Si", 0.1108, 0.3544, 0.8502], ["O", 0.1695, 0.3381, 0.9656], ["Si", 0.9939, 0.8341, 0.7151], ["O", 0.0677, 0.1351, 0.904], ["O", 0.2363, 0.906, 0.8215], ["N", 0.8307, 0.1719, 0.9578], ["Si", 0.5395, 0.6535, 0.762], ["O", 0.4865, 0.5818, 0.8462], ["N", 0.0282, 0.5949, 0.8528], ["O", 0.2794, 0.4315, 0.9206], ["O", 0.6557, 0.8419, 0.6288], ["O", 0.2879, 0.1517, 0.6207], ["N", 0.2621, 0.1661, 0.7188], ["Si", 0.3151, 0.4711, 0.9529], ["O", 0.9013, 0.0379, 0.7962], ["Si", 0.5215, 0.7325, 0.8584], ["N", 0.7061, 0.8532, 0.8636], ["Si", 0.8371, 0.8513, 0.9471], ["O", 0.5396, 0.9899, 0.9602], ["Pr", 0.4207, 0.4337, 0.8848], ["O", 0.6207, 0.9622, 0.7912], ["N", 0.4927, 0.7231, 0.8948], ["Si", 0.2936, 0.0297, 0.717], ["Si", 0.0957, 0.5799, 0.883], ["O", 0.8218, 0.6985, 0.9584], ["N", 0.4488, 0.6743, 0.7366], ["O", 0.6625, 0.3926, 0.9641], ["O", 0.9672, 0.804, 0.7492], ["Pr", 0.6416, 0.5997, 0.6639], ["Pr", 0.0183, 0.2929, 0.9247], ["O", 0.9093, 0.6616, 0.8114], ["Si", 0.5126, 0.3486, 0.9483], ["N", 0.1679, 0.8664, 0.6294], ["Pr", 0.1596, 0.4549, 0.6654], ["N", 0.1573, 0.8677, 0.7065], ["O", 0.6129, 0.3941, 0.6843], ["O", 0.9276, 0.2657, 0.7452], ["O", 0.4408, 0.0796, 0.6971], ["N", 0.8288, 0.6684, 0.8689], ["O", 0.6264, 0.0575, 0.7297], ["N", 0.9919, 0.9813, 0.9587], ["N", 0.9994, 0.001, 0.6279], ["O", 0.8637, 0.4643, 0.7383], ["Pr", 0.3486, 0.9481, 0.8607], ["O", 0.5835, 0.3256, 0.7985], ["Si", 0.1368, 0.1174, 0.6945], ["Si", 0.6942, 0.0158, 0.949], ["Si", 0.4857, 0.7109, 0.7016], ["O", 0.1604, 0.4718, 0.8757], ["O", 0.8783, 0.7109, 0.6949]]}, "definitions": "The barrier for holes is the channel's valence edge less the insulator's, and that for electrons is the insulator's conduction edge less the channel's. By our own rule, the glass's valence edge passes over one filled level for every 20 anions, which in oxides usually puts it 0.2 to 0.7 eV under the highest, and with nitrogen can put it further. Its conduction edge passes over up to as many empty levels that are spread over fewer than ten atoms.", "run_times": ["r²SCAN and HSE06 on the channel's crystal in our DFT code (4 atoms): 11 s on 16 vCPUs (Intel Xeon).", "melt, quench and vibrations of the glass with PET-MAD, 6 runs (106 atoms): 2,339 to 2,824 s each on 4 vCPUs (AMD EPYC).", "r²SCAN relaxation of the glass in our DFT code, 6 runs (106 atoms): 173 to 941 s each on 16 vCPUs (AMD EPYC, Intel Xeon).", "levels of the glass in our DFT code, once with HSE06 and twice with dielectric-dependent PBE0, 6 runs (106 atoms): 170 to 222 s each on 16 vCPUs (AMD EPYC).", "melt and quench of the insulator on the channel with PET-MAD, 10 runs (287 atoms): 874 to 1,986 s each on 16 vCPUs (AMD EPYC, Intel Xeon).", "r²SCAN relaxation of the stack in our DFT code, 10 runs (377 atoms): 441 to 868 s each on 16 vCPUs (AMD EPYC)."]}